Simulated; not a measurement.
{"formula": "NaFe4Mo5O20", "space_group": "P-1", "property": "band gap", "method": {"name": "HSE06, without phonons or spin–orbit coupling", "program": "dft", "known_error": "In our tests on 44 magnetic insulators of 3d metals, HSE06 missed the measured gap, mostly an edge of absorption, by 0.7 eV on average, and was usually too wide."}, "notes": ["Whether the gap is direct is judged in the zone of the magnetic cell, which is twice as large as the crystal's primitive cell and folds its bands.", "The remaining notes are on the crystal's structure and ground state.", "r²SCAN+U can choose the wrong magnetic order, or give one to a crystal that really has none."], "caution": "The crystal's structure or ground state is in some doubt; see the notes after the results.", "structure": {"cell": {"a": 6.935, "b": 7.042, "c": 18.01, "alpha": 86.48, "beta": 88.05, "gamma": 78.77}, "sites": [["Na", "2i", 0.1472, 0.339, 0.2646], ["Fe", "2i", 0.1726, 0.0782, 0.1081], ["Fe", "2i", 0.1937, 0.8331, 0.4885], ["Fe", "2i", 0.2231, 0.5718, 0.8735], ["Fe", "2i", 0.2328, 0.303, 0.7321], ["Mo", "2i", 0.2287, 0.8263, 0.2825], ["Mo", "2i", 0.2562, 0.5384, 0.0853], ["Mo", "2i", 0.265, 0.0628, 0.9074], ["Mo", "2i", 0.2546, 0.3156, 0.528], ["Mo", "2i", 0.3122, 0.7815, 0.6914], ["O", "2i", 0.067, 0.6653, 0.2634], ["O", "2i", 0.086, 0.3907, 0.1247], ["O", "2i", 0.1249, 0.1344, 0.5003], ["O", "2i", 0.1446, 0.8749, 0.8823], ["O", "2i", 0.1844, 0.0393, 0.2223], ["O", "2i", 0.1738, 0.7828, 0.1042], ["O", "2i", 0.2058, 0.7999, 0.6049], ["O", "2i", 0.1848, 0.8953, 0.3731], ["O", "2i", 0.1796, 0.1277, 0.9965], ["O", "2i", 0.1925, 0.5412, 0.4773], ["O", "2i", 0.2062, 0.5993, 0.7492], ["O", "2i", 0.2304, 0.279, 0.8444], ["O", "2i", 0.2136, 0.3525, 0.6247], ["O", "2i", 0.2703, 0.5203, 0.989], ["O", "2i", 0.2609, 0.0158, 0.7298], ["O", "2i", 0.4375, 0.2906, 0.3201], ["O", "2i", 0.4778, 0.7125, 0.272], ["O", "2i", 0.4848, 0.0318, 0.093], ["O", "2i", 0.4812, 0.4537, 0.1305], ["O", "2i", 0.4965, 0.7771, 0.4844]], "relaxed_in": "r²SCAN+U (U = 2.5 eV on Fe and 2.7 eV on Mo)", "starting_structure": "a measured one from the Crystallography Open Database"}, "values": {"band_gap_eV": 1.11, "gap_type": "direct", "least_direct_gap_eV": 1.11, "sizes_of_the_largest_moments_within_atomic_spheres_μB": {"Fe": 4.03}}, "ground_state": {"method": "r²SCAN+U", "program": "dft", "energy_above_hull_meV_per_atom": 9, "band_gap_eV": 0.7, "magnetic_order": "antiferromagnetic"}, "notes_on_the_results": {"notes": ["The remaining notes are on the crystal's structure and ground state.", "The crystal's relaxation moved far from the starting structure."]}, "run_times": {"this_property": ["HSE06 single point with band energies, 2 runs (120 atoms, 4 k-points, bands at 3 k-points, spin-polarised): 13 to 19 min each on 32 vCPUs (Intel Xeon).", "PBEsol+U single point, 2 runs (120 atoms, 3 k-points, spin-polarised): 39 to 64 s each on 16 vCPUs (Intel Xeon).", "PBEsol+U search for the lowest filling of the orbitals (120 atoms, 3 k-points, spin-polarised, light settings): 18 min on 16 vCPUs (AMD EPYC).", "Together these used 22 vCPU-hours."]}}